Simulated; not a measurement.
{"formula": "Be2(BO3)(OH)", "space_group": "Pbca", "property": "band gap under pressure", "method": {"name": "r²SCAN, from cells of slightly less and more volume with the shape and atoms relaxed, at 0 K", "program": "dft", "known_error": "In our tests of r²SCAN on nine mostly stiff crystals without moments, the gap's dE/d ln V was on average 1.0 eV from the measured one and its dE/dP 7 meV per GPa, though a soft crystal's error per GPa can be many times that."}, "notes": ["The remaining notes are on the crystal's structure and ground state.", "The gap in r²SCAN is typically 20 to 30% too narrow, by our tests."], "structure": {"cell": {"a": 4.426, "b": 9.762, "c": 12.139}, "sites": [["Be", "8c", 0.2227, 0.2365, 0.068], ["Be", "8c", 0.24, 0.0015, 0.1889], ["H", "8c", 0.0396, 0.186, 0.7237], ["B", "8c", 0.2267, 0.1057, 0.3933], ["O", "8c", 0.0825, 0.6, 0.1026], ["O", "8c", 0.1173, 0.687, 0.4658], ["O", "8c", 0.1187, 0.5368, 0.3125], ["O", "8c", 0.2051, 0.1618, 0.6746]], "relaxed_in": "r²SCAN", "starting_structure": "a calculated one from the Materials Project"}, "values": {"gap_slope_with_pressure_meV_per_GPa": 79.9, "gap_slope_with_log_volume_eV": -5.8, "least_direct_gap_slope_with_log_volume_eV": -5.8, "hydrostatic_bulk_modulus_GPa": 72.6}, "ground_state": {"method": "r²SCAN", "program": "dft", "energy_above_hull_meV_per_atom": 0, "band_gap_eV": 6.54, "magnetic_order": "none"}, "notes_on_the_results": {"notes": ["With 2% less and more volume (steps of 0.02 in ln V), and the shape and atoms relaxed, the pressure changes by +1.51 and −1.40 GPa, which is a bulk modulus of 72.6 GPa. Each 1% of volume changes a by 0.13%, b by 0.47% and c by 0.40%.", "The r²SCAN gap changes by +116 meV when squeezed and by −116 meV when stretched, so dE/d ln V is −5.80 eV and dE/dP is 79.9 meV per GPa.", "The gap stays direct, so the least direct gap has nearly the same slope."]}, "run_times": {"this_property": ["r²SCAN relaxation in a fixed cell, 6 runs (64 atoms, 84 k-points): from 21 s (1 step) to 44 s (5 steps) on 16 vCPUs (AMD EPYC), summing to 3.3 min.", "r²SCAN single point with band energies, 3 runs (64 atoms, 20 k-points, bands at 24 k-points): 12 to 13 s each on 16 vCPUs (AMD EPYC), summing to 37 s.", "Together these used 63 vCPU-minutes."]}}